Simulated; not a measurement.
{"formula": "SrAl2(P2O7)2", "space_group": "P-1", "property": "band gap under pressure", "method": {"name": "r²SCAN, from cells of slightly less and more volume with the shape and atoms relaxed, at 0 K", "program": "dft", "known_error": "In our tests of r²SCAN on nine mostly stiff crystals without moments, the gap's dE/d ln V was on average 1.0 eV from the measured one and its dE/dP 7 meV per GPa, though a soft crystal's error per GPa can be many times that."}, "notes": ["The remaining notes are on the crystal's structure and ground state.", "The gap in r²SCAN is typically 20 to 30% too narrow, by our tests."], "structure": {"cell": {"a": 4.694, "b": 6.964, "c": 7.624, "alpha": 89.66, "beta": 87.01, "gamma": 74.29}, "sites": [["Sr", "1a", 0, 0, 0], ["Al", "1b", 0, 0, 0.5], ["Al", "1e", 0.5, 0.5, 0], ["P", "2i", 0.0257, 0.3796, 0.2474], ["P", "2i", 0.3875, 0.2333, 0.6946], ["O", "2i", 0.0937, 0.1845, 0.3436], ["O", "2i", 0.1407, 0.6434, 0.916], ["O", "2i", 0.1803, 0.0976, 0.6953], ["O", "2i", 0.1987, 0.451, 0.6364], ["O", "2i", 0.3023, 0.442, 0.2011], ["O", "2i", 0.358, 0.8205, 0.4378], ["O", "2i", 0.4762, 0.2502, 0.8851]], "relaxed_in": "r²SCAN", "starting_structure": "a guess, made by putting other elements into another crystal's structure, and relaxing or resizing it with learned potentials"}, "values": {"gap_slope_with_pressure_meV_per_GPa": 74.5, "gap_slope_with_log_volume_eV": -6.54, "least_direct_gap_slope_with_log_volume_eV": -7.33, "hydrostatic_bulk_modulus_GPa": 87.8}, "ground_state": {"method": "r²SCAN", "program": "dft", "energy_above_hull_meV_per_atom": 0, "band_gap_eV": 6.12, "magnetic_order": "none"}, "notes_on_the_results": {"notes": ["With 2% less and more volume (steps of 0.02 in ln V), and the shape and atoms relaxed, the pressure changes by +1.83 and −1.68 GPa, which is a bulk modulus of 87.8 GPa. Each 1% of volume changes a by 0.32%, b by 0.14% and c by 0.46%, and the angles too.", "The r²SCAN gap changes by +130 meV when squeezed and by −132 meV when stretched, so dE/d ln V is −6.54 eV and dE/dP is 74.5 meV per GPa.", "The least direct gap changes by +147 meV when squeezed and by −146 meV when stretched, so its dE/d ln V is −7.33 eV and its dE/dP is 83.5 meV per GPa."]}, "run_times": {"this_property": ["r²SCAN relaxation in a fixed cell, 9 runs (21 atoms, 180 k-points): from 18 s (1 step) to 39 s (6 steps) on 16 vCPUs (AMD EPYC), summing to 4.8 min.", "r²SCAN single point with band energies, 3 runs (21 atoms, 40 k-points): from 10 s (bands at 96 k-points) to 13 s (bands at 81 k-points) on 16 vCPUs (AMD EPYC), summing to 35 s.", "Together these used 86 vCPU-minutes."]}}